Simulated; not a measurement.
{"formula": "KPb2AcCl8", "space_group": "Pmmm", "property": "effective masses", "method": {"name": "r²SCAN+rVV10 without spin–orbit coupling or phonons, as the bare bands' conductivity masses, averaged over each edge's carriers at 300 K", "program": "The DFT code and BoltzTraP2 26.3.1", "known_error": "Without spin–orbit coupling, masses in compounds of Tl, Pb, Bi, Po or At can be far off, and in our tests on two lead chalcogenides were about four times the measured ones or more."}, "notes": ["A carrier's mass is the harmonic mean over directions.", "The distance to the next band is the least at one k-point, among the states within 0.1 eV of the edge.", "Spin–orbit coupling on its heavy atoms can change the masses markedly.", "Coordinates of k are in the reciprocal axes of the conventional cell.", "The remaining notes are on the crystal's structure and ground state.", "Without spin–orbit coupling, the gap in r²SCAN+rVV10 of a halide of Tl or Pb is typically about 10% too narrow.", "With spin–orbit coupling a gap in r²SCAN+rVV10 is usually too narrow, so it needn't be nearer the real one than the gap without."], "values": {"electron_mass_mₑ": 0.48, "electron_masses_by_direction_mₑ": {"along c": 0.38, "along a": 0.39, "along b": 0.97}, "electron_density_of_states_mass_mₑ": 0.51, "effective_density_of_conduction_states_at_300_K_per_cm3": 9.2e+18, "conduction_bottom_at": "zone-boundary point k = (0, 0.5, 0)", "distance_to_the_next_conduction_band_eV": 1.23, "hole_mass_mₑ": 1.7, "hole_masses_by_direction_mₑ": {"along a": 1.6, "along b": 1.6, "along c": 1.9}, "hole_density_of_states_mass_mₑ": 2.3, "effective_density_of_valence_states_at_300_K_per_cm3": 8.8e+19, "valence_top_at": "zone-boundary point k = (0, 0.5, 0)", "distance_to_the_next_valence_band_eV": 0.16}, "structure": {"cell": {"a": 4.986, "b": 7.069, "c": 9.932}, "sites": [["K", "1a", 0, 0, 0], ["Pb", "2t", 0.5, 0.5, 0.2297], ["Ac", "1c", 0, 0, 0.5], ["Cl", "2o", 0.5, 0.262, 0], ["Cl", "2p", 0.5, 0.2411, 0.5], ["Cl", "4u", 0, 0.2548, 0.2609]], "relaxed_in": "r²SCAN+rVV10", "starting_structure": "a calculated one from the Alexandria database"}, "ground_state": {"method": "r²SCAN+rVV10", "program": "dft", "energy_above_hull_meV_per_atom": 47, "magnetic_order": "none"}, "notes_on_the_results": {"notes": ["The remaining notes are on the crystal's structure and ground state.", "The crystal's relaxation began in space group P2/m with 12 atoms in the primitive cell, and ended within 0.03 Å of the higher symmetry of space group Pmmm."]}, "run_times": {"this_property": ["r²SCAN+rVV10 single point with band energies, 6 runs (12 atoms, 36 k-points): from 17 s (bands at 52 k-points) to 42 s (bands at 256 k-points) on 16 vCPUs (Intel Xeon), summing to 3.0 min.", "BoltzTraP2, band interpolation and Boltzmann transport (12 atoms, 6 bands, 661 irreducible k-points): 16 s on 4 vCPUs (AMD EPYC).", "Together these used 49 vCPU-minutes."]}}